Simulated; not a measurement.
{"formula": "W3Mo", "space_group": "P4/mmm", "property": "surface energy and work function", "of": {"face": "(0 0 1)", "terminations": ["WMo, with 2 W at 1.58 Å beneath it as cut", "2 W, with WMo at 1.58 Å beneath it as cut"]}, "method": {"name": "r²SCAN on a slab", "program": "dft", "known_error": "In our r²SCAN tests, work functions were 0.2 eV too low on average and up to 0.7 (37 faces of 16 crystals), and five elements' mean surface energies within 21% of measurement; compounds' are untested."}, "notes": ["The surface stress is rough: in our test on one face of a metal, it went from 0.8 to 1.9 N/m with the mesh and the thickness.", "The cut breaks 35.0 W–W (2.74 to 3.16 Å), 20.0 W–Mo (2.74 Å) and 5.0 Mo–Mo (3.16 Å) bonds per nm², for the two new faces together.", "The slab's two sides differ, so its energy and stress are their means, and any pair of numbers is in the order of the terminations.", "The slab is bare and stoichiometric. A learned potential (PET-OMat) chose its cut and starting positions, from which r²SCAN relaxed it, with its middle held. A reconstruction may have been missed, and no other thickness was tried.", "The values leave out spin–orbit coupling."], "structure": {"cell": {"a": 4.475, "c": 3.164}, "sites": [["W", "1a", 0, 0, 0], ["W", "2e", 0, 0.5, 0.5], ["Mo", "1c", 0.5, 0.5, 0]], "relaxed_in": "r²SCAN", "starting_structure": "a calculated one from the Alexandria database", "slab": {"atoms": 20, "thickness_A": 15.8, "surface_cell": {"a": 4.48, "b": 4.48, "gamma": 90.0}}}, "values": {"mean_surface_energy_J_per_m2": 4.19, "work_function_eV": [3.95, 4.07], "mean_tensile_surface_stress_averaged_over_directions_N_per_m": 2.6, "outer_atoms_move_out_from_slab_middle_A": [{"W": -0.18, "Mo": -0.15}, {"W": -0.17}]}, "ground_state": {"method": "r²SCAN", "program": "dft", "energy_above_hull_meV_per_atom": 3, "magnetic_order": "none"}, "notes_on_the_results": {"notes": ["Another cut of this face gives 4.12 J/m²."]}, "run_times": {"this_property": ["The learned potential PET-OMat, first guess at the structure, which DFT may not use (4 atoms): 10 s on 4 vCPUs (AMD EPYC).", "The learned potential PET-OMat, screening and relaxations of candidate slabs, 3 runs (at most 112 atoms): from 33 s (1 face) to 67 s (13 faces) on 16 vCPUs (Intel Xeon), summing to 2.3 min.", "r²SCAN relaxation in a fixed cell, 6 runs (cell with vacuum): from 19 s (12 atoms, 108 k-points, 5 steps) to 2.4 min (40 atoms, 45 k-points, 7 steps) on 16 vCPUs (AMD EPYC), summing to 7.8 min.", "r²SCAN single point, 8 runs: from 14 s (8 atoms, 1,911 k-points) to 2.8 min (40 atoms, 90 k-points, cell with vacuum) on 16 vCPUs (AMD EPYC), summing to 7.8 min.", "r²SCAN single point, 4 runs: from 13 s (4 atoms, 3,549 k-points) to 46 s (8 atoms, 1,701 k-points) on 4 vCPUs (AMD EPYC), summing to 1.7 min.", "Together these used 4.9 vCPU-hours.", "These runs were for 6 cuts of its faces together."]}}